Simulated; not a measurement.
{"formula": "Cr3Te4", "space_group": "C2/m", "property": "relaxed structure and formation energy", "method": {"name": "r²SCAN+rVV10", "program": "dft", "known_error": "On compounds with a large volume per atom in our tests, it missed measured formation enthalpies by 0.06 eV per atom and volumes by 1.7% on average. Its competing phases and elements may have used any of our builds. Put on one zero, their energies agreed within 0.13 meV per atom in nine of ten, but about one magnetic run in fifty ended in another state."}, "notes": ["A learned potential took the relaxation's first steps, and DFT finished it. No distortion of lower symmetry was looked for, except any that an order of spins or orbitals brings, so the crystal may be unstable against one.", "The values with spin–orbit coupling rest on a further run, with no atom moved and the spins started along c. All the others leave it out.", "The hull is built from a list of measured and predicted phases of these elements, in the same method. Most of those were relaxed by a learned potential and then loosely by DFT, which in a few left the potential's cell as it was.", "In our tests the cohesive energies of 22 transition metals missed by 0.4 eV per atom on average, and a compound carries its elements' errors in proportion.", "The states at the Fermi level are averaged over about 0.1 eV.", "A label such as Cr1 counts that element's sites, in the structure's order.", "The formation energy is relative to antiferromagnetic bcc Cr and trigonal Te.", "r²SCAN+rVV10 can give a metal moments that are too large, or that the real one lacks, and can choose the wrong order.", "r²SCAN's large moments on Cr made several metals' volumes over 5% too large in our tests."], "values": {"formation_energy_eV_per_atom": -0.457, "energy_above_hull_meV_per_atom": 0, "cohesive_energy_eV_per_atom": 3.49, "band_gap_eV": 0.0, "states_at_fermi_level_per_eV_per_atom": 0.31, "unenhanced_sommerfeld_coefficient_mJ_per_K2_per_mol_of_atoms": 0.74, "density_g_per_cm3": 6.44, "volume_Å3_per_atom": 24.56, "magnetic_order": "ferromagnetic", "kind_of_order_is_decided_in_this_method": true, "net_moment_μB_per_formula_unit": 10.0, "formation_energy_with_spin_orbit_eV_per_atom": -0.45, "band_gap_with_spin_orbit_eV": 0.0, "states_at_fermi_level_with_spin_orbit_per_eV_per_atom": 0.32, "dimensions_of_bonding": 3, "is_polar": false, "nearest_neighbours_Å": {"Cr–Te": 2.71}, "neighbours": {"Cr1": "6 Te (2 at 2.78 and 4 at 2.80 Å) [CrTe₆ octahedron]", "Cr2": "6 Te at 2.71 to 2.84 Å [CrTe₆ octahedron, angles 83 to 95°]", "Te1": "4 Cr (2 at 2.71, 1 at 2.74 and 1 at 2.78 Å)", "Te2": "5 Cr (3 at 2.80 and 2 at 2.84 Å)"}, "shortest_distances_of_other_pairs_Å": {"Cr–Cr": 3.24}, "lowest_mixture_of_other_formulas": [{"formula": "Cr5Te6", "space_group": "P-31c", "share_of_atoms": 0.524, "formation_energy_eV_per_atom": -0.43, "structure_is_by_analogy": true}, {"formula": "Cr2Te3", "space_group": "P-31c", "share_of_atoms": 0.476, "formation_energy_eV_per_atom": -0.454, "structure_is_from": "the Materials Project"}], "energy_above_that_mixture_meV_per_atom": -15}, "measured": ["The measured magnetic order is ferromagnetic, with a weak antiferromagnetic component (Bertaut et al., Journal de Physique, 1964).", "The measured Curie temperature is 329 K (Bertaut et al., Journal de Physique, 1964).", "The measured bulk modulus is 43 ± 2 GPa, by x-ray diffraction under pressure, on a powder (Mishra et al., arXiv:2507.07650, 2025).", "A real order can be non-collinear, or repeat over a longer distance than any of the few arrangements that are calculated.", "Measured: saturation moment per atom 0.857 μB (approximate, printed per Cr atom).", "Measured: saturation moment per atom 0.986 μB (monoclinic)."], "structure": {"cell": {"a": 14.118, "b": 3.978, "c": 6.936, "beta": 118.01}, "sites": [["Cr", "2a", 0, 0, 0], ["Cr", "4i", 0.2592, 0, 0.2778], ["Te", "4i", 0.1209, 0, 0.4532], ["Te", "4i", 0.367, 0, 0.0267]], "relaxed_in": "r²SCAN+rVV10", "before_relaxation": {"source": "a calculated one from the Materials Project", "space_group": "C2/m", "cell": {"a": 14.252, "b": 4.003, "c": 6.984, "beta": 118.07}, "sites": [["Cr", "2a", 0, 0, 0], ["Cr", "4i", 0.2593, 0, 0.2771], ["Te", "4i", 0.1226, 0, 0.4522], ["Te", "4i", 0.3667, 0, 0.0266]]}}, "notes_on_the_results": {"notes": ["Through its 6 Te, Cr1 shares faces with 2 Cr, edges with 2 Cr, and corners with 12 Cr (Cr–Te–Cr 128 to 131°). Through its 6 Te, Cr2 shares a face with 1 Cr, edges with 6 Cr, and corners with 6 Cr (Cr–Te–Cr 128 to 131°).", "Another structure of this formula, one from the Materials Project in space group P-3m1, lies 49 meV per atom above the crystal.", "The relaxed crystal is itself among the listed phases, one from the Materials Project, and the Materials Project or the COD lists a sample in its space group."]}, "run_times": {"relaxation_and_ground_state": ["r²SCAN+rVV10 single point (7 atoms, 60 k-points, spin-polarised): 10 s on 4 vCPUs (AMD EPYC).", "r²SCAN+rVV10 single point, 18 runs (spin-polarised): from 8 s (7 atoms, 288 k-points, light settings) to 24 s (14 atoms, 300 k-points) on 16 vCPUs (AMD EPYC), summing to 4.0 min.", "r²SCAN+rVV10 relaxation, 2 runs (spin-polarised): 18 s (14 atoms, 135 k-points, 4 steps) and 22 s (7 atoms, 240 k-points, 5 steps) on 16 vCPUs (AMD EPYC).", "r²SCAN+rVV10 single point with band energies, 2 runs (7 atoms, 512 k-points, spin-polarised): 18 s (bands at 10 k-points) and 32 s (bands at 372 k-points) on 16 vCPUs (AMD EPYC).", "r²SCAN+rVV10 single point with density of states (7 atoms, 135 k-points, 1,080-point k-mesh for the density of states, spin-polarised): 11 s on 16 vCPUs (AMD EPYC).", "r²SCAN+rVV10+SOC single point with density of states (7 atoms, 135 k-points, 1,080-point k-mesh for the density of states): 2.3 min on 16 vCPUs (AMD EPYC).", "Together these used 2.1 vCPU-hours."]}}